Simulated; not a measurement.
{"series": "Ions by the loss of dmae from Zn(dmae)X, in the gas", "what_changes": "the ligand X", "about": "These values are gathered from the members' own records, and the series may have further members that aren't given here. A pair of members is compared in the methods that have both. The methods disagree on it if two put it in opposite orders, each by more than any stated margin, and it's otherwise too close to tell if one is within that margin. Signs are counted likewise. A percentage is null where the mean size is within the margin. Agreement between methods doesn't show that they're right.", "quantities": [{"quantity": "the threshold at 0 K of dissociative attachment, with the electron on what is lost, in eV", "methods_and_checks": ["A threshold is the least energy that an electron has to bring for the parts at rest, with no barrier or resonance calculated, and a negative one means that the step gives out energy. Single points in PySCF, in a triple-zeta basis with diffuse functions (quadruple zeta for CCSD(T)), on ωB97X-D3(BJ) structures, with a shared spin–orbit shift and, unless the value is vertical, zero-point energy. A member may never have been made. Each ion has the lowest form that any start reached. Other isomers weren't searched for, and may lie lower. Thresholds of attachment aren't checked against measurements."], "members": [{"member": "e⁻ + ZnMe(dmae) → ZnMe + dmae⁻ (X = Me)", "ωB97M-V": 2.46, "PBE0-D3(BJ)": 2.36, "r²SCAN-D4": 2.35, "B2GP-PLYP-D3(BJ)": 2.51}, {"member": "e⁻ + ZnCl(dmae) → ZnCl + dmae⁻ (X = Cl)", "ωB97M-V": 2.5, "PBE0-D3(BJ)": 2.4, "r²SCAN-D4": 2.39, "B2GP-PLYP-D3(BJ)": 2.56}, {"member": "e⁻ + Zn(dmae)2 → Zn(dmae) + dmae⁻ (X = dmae, 2-dimethylaminoethoxo)", "ωB97M-V": 2.53, "PBE0-D3(BJ)": 2.41, "r²SCAN-D4": 2.35, "B2GP-PLYP-D3(BJ)": 2.56}], "agreement": {"margin": 0.05, "all methods": {"on_each_member's_sign": {"agree": 3, "disagree": 0}, "on_each_pair's_order": {"agree": 0, "disagree": 0, "too_close_to_tell": 3}}, "PBE0-D3(BJ) against ωB97M-V": {"on_each_member's_sign": {"agree": 3, "disagree": 0}, "on_each_pair's_order": {"agree": 0, "disagree": 0, "too_close_to_tell": 3}, "mean_difference": -0.107, "mean_absolute_difference_as_percent_of_the_mean_size": 4.3, "mean_absolute_difference_in_changes_between_members_as_percent_of_their_mean_size": null}, "r²SCAN-D4 against ωB97M-V": {"on_each_member's_sign": {"agree": 3, "disagree": 0}, "on_each_pair's_order": {"agree": 0, "disagree": 0, "too_close_to_tell": 3}, "mean_difference": -0.133, "mean_absolute_difference_as_percent_of_the_mean_size": 5.3, "mean_absolute_difference_in_changes_between_members_as_percent_of_their_mean_size": null}, "B2GP-PLYP-D3(BJ) against ωB97M-V": {"on_each_member's_sign": {"agree": 3, "disagree": 0}, "on_each_pair's_order": {"agree": 0, "disagree": 0, "too_close_to_tell": 3}, "mean_difference": 0.0467, "mean_absolute_difference_as_percent_of_the_mean_size": 1.9, "mean_absolute_difference_in_changes_between_members_as_percent_of_their_mean_size": null}}}, {"quantity": "the threshold at 0 K of dissociative ionisation, in eV", "methods_and_checks": ["A threshold is the least energy that an electron has to bring for the parts at rest, with no barrier or resonance calculated, and a negative one means that the step gives out energy. Single points in PySCF, in a triple-zeta basis with diffuse functions (quadruple zeta for CCSD(T)), on ωB97X-D3(BJ) structures, with a shared spin–orbit shift and, unless the value is vertical, zero-point energy. A member may never have been made. Each ion has the lowest form that any start reached. Other isomers weren't searched for, and may lie lower. The check that follows covers only the members that are marked as within it. On 16 measured thresholds of dissociative ionisation (of halomethanes, three hydrides and three carbonyls), ωB97M-V is off by a mean of 0.25 eV (2.1%), which passes the limit of 3% that was set beforehand, as do its trends."], "members": [{"member": "e⁻ + ZnMe(dmae) → ZnMe⁺ + dmae + 2 e⁻ (X = Me)", "ωB97M-V": 11.45, "PBE0-D3(BJ)": 11.23, "r²SCAN-D4": 11.29, "B2GP-PLYP-D3(BJ)": 11.56}, {"member": "e⁻ + ZnCl(dmae) → ZnCl⁺ + dmae + 2 e⁻ (X = Cl)", "ωB97M-V": 13.11, "PBE0-D3(BJ)": 12.94, "r²SCAN-D4": 13.02, "B2GP-PLYP-D3(BJ)": 13.3}, {"member": "e⁻ + Zn(dmae)2 → Zn(dmae)⁺ + dmae + 2 e⁻ (X = dmae, 2-dimethylaminoethoxo)", "note": "In ωB97M-V the form found of Zn(dmae)⁺ lies 0.26 eV above Zn and dmae⁺ (rearranged), so it's at best metastable, and a loose complex of those would be lower.", "ωB97M-V": 10.82, "PBE0-D3(BJ)": 10.56, "r²SCAN-D4": 10.54, "B2GP-PLYP-D3(BJ)": 10.91}], "agreement": {"margin": 0.05, "all methods": {"on_each_member's_sign": {"agree": 3, "disagree": 0}, "on_each_pair's_order": {"agree": 3, "disagree": 0}}, "PBE0-D3(BJ) against ωB97M-V": {"on_each_member's_sign": {"agree": 3, "disagree": 0}, "on_each_pair's_order": {"agree": 3, "disagree": 0}, "mean_difference": -0.217, "mean_absolute_difference_as_percent_of_the_mean_size": 1.8, "mean_absolute_difference_in_changes_between_members_as_percent_of_their_mean_size": 3.9}, "r²SCAN-D4 against ωB97M-V": {"on_each_member's_sign": {"agree": 3, "disagree": 0}, "on_each_pair's_order": {"agree": 3, "disagree": 0}, "mean_difference": -0.177, "mean_absolute_difference_as_percent_of_the_mean_size": 1.5, "mean_absolute_difference_in_changes_between_members_as_percent_of_their_mean_size": 8.3}, "B2GP-PLYP-D3(BJ) against ωB97M-V": {"on_each_member's_sign": {"agree": 3, "disagree": 0}, "on_each_pair's_order": {"agree": 3, "disagree": 0}, "mean_difference": 0.13, "mean_absolute_difference_as_percent_of_the_mean_size": 1.1, "mean_absolute_difference_in_changes_between_members_as_percent_of_their_mean_size": 4.4}}}, {"quantity": "the threshold at 0 K of dissociative attachment, with the electron on what remains, in eV", "methods_and_checks": ["A threshold is the least energy that an electron has to bring for the parts at rest, with no barrier or resonance calculated, and a negative one means that the step gives out energy. Single points in PySCF, in a triple-zeta basis with diffuse functions (quadruple zeta for CCSD(T)), on ωB97X-D3(BJ) structures, with a shared spin–orbit shift and, unless the value is vertical, zero-point energy. A member may never have been made. Each ion has the lowest form that any start reached. Other isomers weren't searched for, and may lie lower. Thresholds of attachment aren't checked against measurements."], "members": [{"member": "e⁻ + ZnMe(dmae) → ZnMe⁻ + dmae (X = Me)", "ωB97M-V": 3.39, "PBE0-D3(BJ)": 3.18, "r²SCAN-D4": 3.12, "B2GP-PLYP-D3(BJ)": 3.56}, {"member": "e⁻ + ZnCl(dmae) → ZnCl⁻ + dmae (X = Cl)", "ωB97M-V": 2.07, "PBE0-D3(BJ)": 1.91, "r²SCAN-D4": 1.84, "B2GP-PLYP-D3(BJ)": 2.28}, {"member": "e⁻ + Zn(dmae)2 → Zn(dmae)⁻ (rearranged) + dmae (X = dmae, 2-dimethylaminoethoxo)", "note": "Zn(dmae)⁻ has 1 stretched or broken Zn–N bond (4.97 Å). So this value isn't comparable with an intact ion's.", "ωB97M-V": 2.99, "PBE0-D3(BJ)": 2.79, "r²SCAN-D4": 2.7, "B2GP-PLYP-D3(BJ)": 3.21}], "agreement": {"margin": 0.05, "all methods": {"on_each_member's_sign": {"agree": 3, "disagree": 0}, "on_each_pair's_order": {"agree": 3, "disagree": 0}}, "PBE0-D3(BJ) against ωB97M-V": {"on_each_member's_sign": {"agree": 3, "disagree": 0}, "on_each_pair's_order": {"agree": 3, "disagree": 0}, "mean_difference": -0.19, "mean_absolute_difference_as_percent_of_the_mean_size": 6.7, "mean_absolute_difference_in_changes_between_members_as_percent_of_their_mean_size": 3.8}, "r²SCAN-D4 against ωB97M-V": {"on_each_member's_sign": {"agree": 3, "disagree": 0}, "on_each_pair's_order": {"agree": 3, "disagree": 0}, "mean_difference": -0.263, "mean_absolute_difference_as_percent_of_the_mean_size": 9.3, "mean_absolute_difference_in_changes_between_members_as_percent_of_their_mean_size": 4.5}, "B2GP-PLYP-D3(BJ) against ωB97M-V": {"on_each_member's_sign": {"agree": 3, "disagree": 0}, "on_each_pair's_order": {"agree": 3, "disagree": 0}, "mean_difference": 0.2, "mean_absolute_difference_as_percent_of_the_mean_size": 7.1, "mean_absolute_difference_in_changes_between_members_as_percent_of_their_mean_size": 3.8}}}]}